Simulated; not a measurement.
{"material": "amorphous Ge₀.₉Be₀.₁O₁.₉ on 4H-SiC", "family": "amorphous insulators on GaN and silicon carbide", "design": {"channel": "4H-SiC", "host": "Ge", "guest": "Be", "share": 0.1, "nitrogen": 0}, "what": "one periodic stack of amorphous Ge₀.₉Be₀.₁O₁.₉ and 4H-SiC(0001), with two interfaces", "formula": "Be4C120Ge34H24O84Si120", "method": "Quenched from the melt with the learned potential PET-MAD, and partly relaxed in r²SCAN with the channel's inner planes held. The barriers use this stack's line-up, HSE06 edges for the channel, and dielectric-dependent PBE0 edges for the vibrating glass. The channel is two mirrored halves, whose backs are capped with hydrogen and face each other across a gap.", "check_against_measurements": {"summary": "Barriers for holes were compared with 18 photoemission values from three groups, mostly of simple oxides on GaN. A change of insulator within one group's values was 0.63 eV off, against 1.03 eV for predicting no change, but among the metal oxides alone it was hardly better than predicting no change. Barriers for electrons failed the same check (1.6 eV off, no better than no change), and oxynitrides, the interface's own dipole and the other properties are unchecked.", "properties": {"barrier for holes": {"bar": "missed, with an error in a change of 0.63 eV, where 0.5 was allowed and predicting no change gives 1.03", "least_change_taken_as_resolved": "0.65 eV"}}, "failed": {"barrier for electrons": "an error in a change of 1.63 eV, against a bar of 0.50 and 1.60 for predicting no change"}}, "known_limit": "Against 12 measured cases on GaN and SiC, ten of this method's conduction edges were within about 0.8 eV, as often high as low. MgO's was about 3 eV too low, and that of an oxide of Al and Ti 1.5 eV too high. So a change in the barrier for electrons between insulators was no better than predicting none.", "caveats": ["By our own rule, a cell is partly crystallised if its cations' strongest Bragg peak is over half a perfect crystal's. Glassy ones have 0.15 to 0.4 of it, and some lie between.", "The hybrid's gaps of these glasses can miss those of real films by about 2 eV either way. Silica's is 9.9 eV against a measured 8.9 (Afanas'ev and Stesmans, 2000), and MgO's barriers on GaN are 2.3 eV for holes and 0.1 for electrons, against a measured 1.2 and 2.8 (Supardan and colleagues, 2019)."], "quench_ps": 13.8, "partly_crystallised": false, "strongest_bragg_peak_of_the_cations": 0.257, "barriers_ev": {"electrons": -0.157, "holes": 3.769}, "r2scan_gap_at_one_k_point_ev": 1.029, "largest_force_left_ev_angstrom": 0.067, "structure_from_learned_potential": {"lattice_angstrom": [[9.228, 5.328, 0.0], [-9.228, 5.328, 0.0], [0.0, 0.0, 45.546]], "sites_fractional": [["Si", 0.9988, 0.4981, 0.6031], ["Si", 0.1623, 0.8336, 0.6037], ["Si", 0.9935, 0.9995, 0.6024], ["Si", 0.1668, 0.3383, 0.6035], ["Si", 0.3361, 0.6727, 0.603], ["Si", 0.3304, 0.1694, 0.6025], ["Si", 0.4998, 0.5026, 0.6011], ["Si", 0.6648, 0.838, 0.6019], ["Si", 0.5057, 0.009, 0.6023], ["Si", 0.6674, 0.3367, 0.6002], ["Si", 0.8331, 0.6687, 0.6009], ["Si", 0.835, 0.1682, 0.6006], ["C", 0.1664, 0.6688, 0.5895], ["C", 0.3325, 0.0011, 0.5898], ["C", 0.1633, 0.1678, 0.589], ["C", 0.3334, 0.5044, 0.5883], ["C", 0.5001, 0.839, 0.5881], ["C", 0.4981, 0.3342, 0.5876], ["C", 0.6667, 0.671, 0.5881], ["C", 0.831, 0.0002, 0.5871], ["C", 0.669, 0.1706, 0.587], ["C", 0.8343, 0.5025, 0.5876], ["C", 0.0003, 0.8366, 0.588], ["C", 0.0005, 0.3348, 0.5877], ["Si", 0.1666, 0.667, 0.5474], ["Si", 0.3328, 0.9996, 0.5473], ["Si", 0.1658, 0.1669, 0.5472], ["Si", 0.3328, 0.5008, 0.547], ["Si", 0.4999, 0.8343, 0.5467], ["Si", 0.4992, 0.3333, 0.5464], ["Si", 0.6666, 0.6677, 0.5466], ["Si", 0.833, 0.9998, 0.5462], ["Si", 0.667, 0.1671, 0.5461], ["Si", 0.8339, 0.5003, 0.5465], ["Si", 0.0005, 0.8342, 0.5467], ["Si", 0.0004, 0.3338, 0.5467], ["C", 0.1667, 0.5, 0.5327], ["C", 0.3333, 0.8333, 0.5327], ["C", 0.1667, 1.0, 0.5327], ["C", 0.3333, 0.3333, 0.5327], ["C", 0.5, 0.6667, 0.5327], ["C", 0.5, 0.1667, 0.5327], ["C", 0.6667, 0.5, 0.5327], ["C", 0.8333, 0.8333, 0.5327], ["C", 0.6667, 1.0, 0.5327], ["C", 0.8333, 0.3333, 0.5327], ["C", 0.0, 0.6667, 0.5327], ["C", 0.0, 0.1667, 0.5327], ["Si", 0.1667, 0.5, 0.4911], ["Si", 0.3333, 0.8333, 0.4911], ["Si", 0.1667, 1.0, 0.4911], ["Si", 0.3333, 0.3333, 0.4911], ["Si", 0.5, 0.6667, 0.4911], ["Si", 0.5, 0.1667, 0.4911], ["Si", 0.6667, 0.5, 0.4911], ["Si", 0.8333, 0.8333, 0.4911], ["Si", 0.6667, 1.0, 0.4911], ["Si", 0.8333, 0.3333, 0.4911], ["Si", 0.0, 0.6667, 0.4911], ["Si", 0.0, 0.1667, 0.4911], ["C", 0.1667, 0.6667, 0.4773], ["C", 0.3333, 0.0, 0.4773], ["C", 0.1667, 0.1667, 0.4773], ["C", 0.3333, 0.5, 0.4773], ["C", 0.5, 0.8333, 0.4773], ["C", 0.5, 0.3333, 0.4773], ["C", 0.6667, 0.6667, 0.4773], ["C", 0.8333, 0.0, 0.4773], ["C", 0.6667, 0.1667, 0.4773], ["C", 0.8333, 0.5, 0.4773], ["C", 0.0, 0.8333, 0.4773], ["C", 0.0, 0.3333, 0.4773], ["Si", 0.1667, 0.6667, 0.4358], ["Si", 0.3333, 0.0, 0.4358], ["Si", 0.1667, 0.1667, 0.4358], ["Si", 0.3333, 0.5, 0.4358], ["Si", 0.5, 0.8333, 0.4358], ["Si", 0.5, 0.3333, 0.4358], ["Si", 0.6667, 0.6667, 0.4358], ["Si", 0.8333, 0.0, 0.4358], ["Si", 0.6667, 0.1667, 0.4358], ["Si", 0.8333, 0.5, 0.4358], ["Si", 0.0, 0.8333, 0.4358], ["Si", 0.0, 0.3333, 0.4358], ["C", 1.0, 0.5, 0.4221], ["C", 0.1667, 0.8333, 0.4221], ["C", 0.0, 0.0, 0.4221], ["C", 0.1667, 0.3333, 0.4221], ["C", 0.3333, 0.6667, 0.4221], ["C", 0.3333, 0.1667, 0.4221], ["C", 0.5, 0.5, 0.4221], ["C", 0.6667, 0.8333, 0.4221], ["C", 0.5, 1.0, 0.4221], ["C", 0.6667, 0.3333, 0.4221], ["C", 0.8333, 0.6667, 0.4221], ["C", 0.8333, 0.1667, 0.4221], ["Si", 1.0, 0.5, 0.3806], ["Si", 0.1667, 0.8333, 0.3806], ["Si", 0.0, 0.0, 0.3806], ["Si", 0.1667, 0.3333, 0.3806], ["Si", 0.3333, 0.6667, 0.3806], ["Si", 0.3333, 0.1667, 0.3806], ["Si", 0.5, 0.5, 0.3806], ["Si", 0.6667, 0.8333, 0.3806], ["Si", 0.5, 1.0, 0.3806], ["Si", 0.6667, 0.3333, 0.3806], ["Si", 0.8333, 0.6667, 0.3806], ["Si", 0.8333, 0.1667, 0.3806], ["C", 0.1667, 0.6667, 0.3667], ["C", 0.3333, 0.0, 0.3667], ["C", 0.1667, 0.1667, 0.3667], ["C", 0.3333, 0.5, 0.3667], ["C", 0.5, 0.8333, 0.3667], ["C", 0.5, 0.3333, 0.3667], ["C", 0.6667, 0.6667, 0.3667], ["C", 0.8333, 0.0, 0.3667], ["C", 0.6667, 0.1667, 0.3667], ["C", 0.8333, 0.5, 0.3667], ["C", 0.0, 0.8333, 0.3667], ["C", 0.0, 0.3333, 0.3667], ["H", 0.1667, 0.6667, 0.3432], ["H", 0.3333, 0.0, 0.3432], ["H", 0.1667, 0.1667, 0.3432], ["H", 0.3333, 0.5, 0.3432], ["H", 0.5, 0.8333, 0.3432], ["H", 0.5, 0.3333, 0.3432], ["H", 0.6667, 0.6667, 0.3432], ["H", 0.8333, 0.0, 0.3432], ["H", 0.6667, 0.1667, 0.3432], ["H", 0.8333, 0.5, 0.3432], ["H", 0.0, 0.8333, 0.3432], ["H", 0.0, 0.3333, 0.3432], ["Si", 0.0005, 0.5055, 0.9993], ["Si", 0.1684, 0.8353, 0.0001], ["Si", 0.003, 0.0032, 0.0027], ["Si", 0.1708, 0.3364, 0.0016], ["Si", 0.3343, 0.6686, 0.9998], ["Si", 0.3311, 0.1676, 0.0014], ["Si", 0.4985, 0.5008, 0.0027], ["Si", 0.6697, 0.8374, 0.0009], ["Si", 0.504, 0.0058, 0.9954], ["Si", 0.6677, 0.3424, 0.9989], ["Si", 0.8381, 0.6712, 0.0019], ["Si", 0.8378, 0.168, 0.9992], ["C", 0.1679, 0.6687, 0.0138], ["C", 0.3371, 0.0016, 0.0122], ["C", 0.1679, 0.1696, 0.0157], ["C", 0.3345, 0.5044, 0.0151], ["C", 0.5014, 0.8384, 0.0122], ["C", 0.5004, 0.3339, 0.0147], ["C", 0.6684, 0.6691, 0.014], ["C", 0.8349, 0.0031, 0.0153], ["C", 0.6693, 0.1719, 0.0108], ["C", 0.8343, 0.5022, 0.0144], ["C", 0.004, 0.8366, 0.0151], ["C", 0.0016, 0.3376, 0.0125], ["Si", 0.1668, 0.6668, 0.0551], ["Si", 0.3346, 0.9999, 0.0545], ["Si", 0.1669, 0.1672, 0.0562], ["Si", 0.3333, 0.501, 0.0559], ["Si", 0.5001, 0.835, 0.0545], ["Si", 0.5003, 0.3331, 0.0556], ["Si", 0.6671, 0.6673, 0.0555], ["Si", 0.8334, 0.0007, 0.0559], ["Si", 0.6666, 0.1673, 0.054], ["Si", 0.8333, 0.4998, 0.0554], ["Si", 0.001, 0.8337, 0.0559], ["Si", 0.9998, 0.3341, 0.0548], ["C", 0.1667, 0.5, 0.069], ["C", 0.3333, 0.8333, 0.069], ["C", 0.1667, 1.0, 0.069], ["C", 0.3333, 0.3333, 0.069], ["C", 0.5, 0.6667, 0.069], ["C", 0.5, 0.1667, 0.069], ["C", 0.6667, 0.5, 0.069], ["C", 0.8333, 0.8333, 0.069], ["C", 0.6667, 1.0, 0.069], ["C", 0.8333, 0.3333, 0.069], ["C", 0.0, 0.6667, 0.069], ["C", 0.0, 0.1667, 0.069], ["Si", 0.1667, 0.5, 0.1106], ["Si", 0.3333, 0.8333, 0.1106], ["Si", 0.1667, 1.0, 0.1106], ["Si", 0.3333, 0.3333, 0.1106], ["Si", 0.5, 0.6667, 0.1106], ["Si", 0.5, 0.1667, 0.1106], ["Si", 0.6667, 0.5, 0.1106], ["Si", 0.8333, 0.8333, 0.1106], ["Si", 0.6667, 1.0, 0.1106], ["Si", 0.8333, 0.3333, 0.1106], ["Si", 0.0, 0.6667, 0.1106], ["Si", 0.0, 0.1667, 0.1106], ["C", 0.1667, 0.6667, 0.1244], ["C", 0.3333, 0.0, 0.1244], ["C", 0.1667, 0.1667, 0.1244], ["C", 0.3333, 0.5, 0.1244], ["C", 0.5, 0.8333, 0.1244], ["C", 0.5, 0.3333, 0.1244], ["C", 0.6667, 0.6667, 0.1244], ["C", 0.8333, 0.0, 0.1244], ["C", 0.6667, 0.1667, 0.1244], ["C", 0.8333, 0.5, 0.1244], ["C", 0.0, 0.8333, 0.1244], ["C", 0.0, 0.3333, 0.1244], ["Si", 0.1667, 0.6667, 0.1659], ["Si", 0.3333, 0.0, 0.1659], ["Si", 0.1667, 0.1667, 0.1659], ["Si", 0.3333, 0.5, 0.1659], ["Si", 0.5, 0.8333, 0.1659], ["Si", 0.5, 0.3333, 0.1659], ["Si", 0.6667, 0.6667, 0.1659], ["Si", 0.8333, 0.0, 0.1659], ["Si", 0.6667, 0.1667, 0.1659], ["Si", 0.8333, 0.5, 0.1659], ["Si", 0.0, 0.8333, 0.1659], ["Si", 0.0, 0.3333, 0.1659], ["C", 1.0, 0.5, 0.1795], ["C", 0.1667, 0.8333, 0.1795], ["C", 0.0, 0.0, 0.1795], ["C", 0.1667, 0.3333, 0.1795], ["C", 0.3333, 0.6667, 0.1795], ["C", 0.3333, 0.1667, 0.1795], ["C", 0.5, 0.5, 0.1795], ["C", 0.6667, 0.8333, 0.1795], ["C", 0.5, 1.0, 0.1795], ["C", 0.6667, 0.3333, 0.1795], ["C", 0.8333, 0.6667, 0.1795], ["C", 0.8333, 0.1667, 0.1795], ["Si", 1.0, 0.5, 0.2211], ["Si", 0.1667, 0.8333, 0.2211], ["Si", 0.0, 0.0, 0.2211], ["Si", 0.1667, 0.3333, 0.2211], ["Si", 0.3333, 0.6667, 0.2211], ["Si", 0.3333, 0.1667, 0.2211], ["Si", 0.5, 0.5, 0.2211], ["Si", 0.6667, 0.8333, 0.2211], ["Si", 0.5, 1.0, 0.2211], ["Si", 0.6667, 0.3333, 0.2211], ["Si", 0.8333, 0.6667, 0.2211], ["Si", 0.8333, 0.1667, 0.2211], ["C", 0.1667, 0.6667, 0.235], ["C", 0.3333, 0.0, 0.235], ["C", 0.1667, 0.1667, 0.235], ["C", 0.3333, 0.5, 0.235], ["C", 0.5, 0.8333, 0.235], ["C", 0.5, 0.3333, 0.235], ["C", 0.6667, 0.6667, 0.235], ["C", 0.8333, 0.0, 0.235], ["C", 0.6667, 0.1667, 0.235], ["C", 0.8333, 0.5, 0.235], ["C", 0.0, 0.8333, 0.235], ["C", 0.0, 0.3333, 0.235], ["H", 0.1667, 0.6667, 0.2585], ["H", 0.3333, 0.0, 0.2585], ["H", 0.1667, 0.1667, 0.2585], ["H", 0.3333, 0.5, 0.2585], ["H", 0.5, 0.8333, 0.2585], ["H", 0.5, 0.3333, 0.2585], ["H", 0.6667, 0.6667, 0.2585], ["H", 0.8333, 0.0, 0.2585], ["H", 0.6667, 0.1667, 0.2585], ["H", 0.8333, 0.5, 0.2585], ["H", 0.0, 0.8333, 0.2585], ["H", 0.0, 0.3333, 0.2585], ["O", 0.8312, 0.1565, 0.6364], ["O", 0.3062, 0.918, 0.8031], ["O", 0.1969, 0.3594, 0.743], ["Ge", 0.5055, 0.7929, 0.6624], ["O", 0.751, 0.7356, 0.8723], ["O", 0.4531, 0.8257, 0.9121], ["Ge", 0.9816, 0.7443, 0.661], ["Ge", 0.8072, 0.8633, 0.8438], ["O", 0.1974, 0.0619, 0.6947], ["Ge", 0.3593, 0.8161, 0.7204], ["O", 0.9144, 0.7935, 0.6917], ["O", 0.8517, 0.673, 0.9662], ["Ge", 0.005, 0.6799, 0.947], ["Ge", 0.0275, 0.4962, 0.7864], ["O", 0.3326, 0.6662, 0.9643], ["O", 0.3763, 0.6936, 0.8189], ["O", 0.1483, 0.4363, 0.8025], ["Ge", 0.8474, 0.9955, 0.9499], ["Ge", 0.8315, 0.1547, 0.8779], ["Ge", 0.7687, 0.4266, 0.8606], ["O", 0.3253, 0.1673, 0.638], ["O", 0.7587, 0.9037, 0.7611], ["O", 0.9432, 0.5154, 0.8737], ["Be", 0.523, 0.6827, 0.8123], ["O", 0.216, 0.499, 0.8615], ["Ge", 0.1973, 0.3443, 0.8889], ["O", 0.3207, 0.301, 0.8703], ["O", 0.3407, 0.0901, 0.753], ["O", 0.6609, 0.8537, 0.6383], ["O", 0.8532, 0.9363, 0.9149], ["O", 0.5814, 0.1325, 0.7947], ["Ge", 0.5204, 0.0122, 0.9196], ["O", 0.4434, 0.5134, 0.8254], ["Ge", 0.5241, 0.5168, 0.6738], ["O", 0.4991, 0.2388, 0.8452], ["O", 0.8355, 0.6706, 0.6364], ["O", 0.6606, 0.6245, 0.9247], ["O", 0.7754, 0.2638, 0.6836], ["O", 0.1557, 0.6324, 0.9132], ["O", 0.3101, 0.4911, 0.9152], ["O", 0.5417, 0.6194, 0.7784], ["O", 0.5291, 0.0291, 0.6385], ["O", 0.0863, 0.5483, 0.7511], ["O", 0.6662, 0.3672, 0.9626], ["O", 0.6495, 0.395, 0.8896], ["Ge", 0.1938, 0.9881, 0.7285], ["Ge", 0.7229, 0.3534, 0.7579], ["Ge", 0.8095, 0.6061, 0.707], ["O", 0.2001, 0.828, 0.7226], ["O", 0.8601, 0.04, 0.8558], ["O", 0.3119, 0.2882, 0.7897], ["Ge", 0.9071, 0.6809, 0.8137], ["O", 0.508, 0.9657, 0.848], ["Be", 0.1198, 0.326, 0.6696], ["O", 0.5103, 0.0176, 0.959], ["O", 0.998, 0.4907, 0.6379], ["O", 0.6955, 0.6518, 0.728], ["O", 0.4905, 0.1764, 0.6858], ["O", 0.8255, 0.4914, 0.7336], ["O", 0.0234, 0.1777, 0.6827], ["O", 0.5043, 0.5045, 0.6361], ["Ge", 0.9314, 0.0451, 0.7533], ["Ge", 0.4252, 0.0146, 0.7734], ["O", 0.4536, 0.8863, 0.6876], ["O", 0.5302, 0.6746, 0.6848], ["Ge", 0.2722, 0.2711, 0.9437], ["O", 0.1577, 0.8246, 0.9639], ["O", 0.1492, 0.1982, 0.9156], ["O", 0.4839, 0.4866, 0.9672], ["O", 0.8453, 0.3637, 0.7863], ["Be", 0.9954, 0.4849, 0.6708], ["O", 0.9605, 0.597, 0.6842], ["Ge", 0.1289, 0.5972, 0.8748], ["O", 0.4355, 0.0947, 0.9009], ["Ge", 0.346, 0.8305, 0.8309], ["O", 0.5955, 0.3838, 0.7776], ["O", 0.3547, 0.6944, 0.6389], ["O", 0.8436, 0.6896, 0.7795], ["O", 0.6663, 0.3341, 0.6359], ["O", 0.9967, 0.5226, 0.9631], ["O", 0.9061, 0.1782, 0.7359], ["Ge", 0.7633, 0.147, 0.7124], ["O", 0.334, 0.6433, 0.7232], ["O", 0.8466, 0.1511, 0.9631], ["O", 0.9573, 0.8449, 0.8316], ["O", 0.7066, 0.0962, 0.9074], ["O", 0.9638, 0.9814, 0.6383], ["Ge", 0.1667, 0.488, 0.7252], ["O", 0.687, 0.8513, 0.9652], ["Ge", 0.8817, 0.059, 0.6613], ["Ge", 0.4838, 0.4399, 0.7936], ["O", 0.0461, 0.6357, 0.8099], ["O", 0.009, 0.1423, 0.7862], ["O", 0.1833, 0.3373, 0.9662], ["O", 0.7521, 0.244, 0.852], ["O", 0.9999, 0.0037, 0.9669], ["O", 0.4615, 0.9005, 0.7522], ["O", 0.2159, 0.7681, 0.8587], ["Ge", 0.3426, 0.195, 0.6755], ["O", 0.362, 0.3624, 0.6864], ["O", 0.0026, 0.2935, 0.8877], ["O", 0.7604, 0.5256, 0.8312], ["O", 0.3158, 0.1636, 0.9659], ["O", 0.6722, 0.8099, 0.8191], ["Ge", 0.5975, 0.4618, 0.9422], ["O", 0.1433, 0.8304, 0.6402], ["O", 0.1706, 0.3482, 0.6383], ["O", 0.6573, 0.1853, 0.7389], ["O", 0.0986, 0.4436, 0.6895], ["O", 0.7386, 0.9962, 0.6895], ["O", 0.0362, 0.9649, 0.7454], ["Be", 0.2955, 0.5277, 0.8291], ["Ge", 0.1652, 0.3052, 0.7797], ["Ge", 0.8154, 0.7575, 0.9076], ["O", 0.4421, 0.3317, 0.9224], ["Ge", 0.3233, 0.6555, 0.9264], ["O", 0.9625, 0.7267, 0.913], ["Ge", 0.7167, 0.7235, 0.7619], ["Ge", 0.4557, 0.2601, 0.8838], ["O", 0.6652, 0.4901, 0.6837], ["Ge", 0.5737, 0.1365, 0.8328], ["Ge", 0.6204, 0.1934, 0.6602]]}, "structure_after_r2scan": {"lattice_angstrom": [[9.228, 5.328, 0.0], [-9.228, 5.328, 0.0], [0.0, 0.0, 45.546]], "sites_fractional": [["Si", 0.9989, 0.4957, 0.6023], ["Si", 0.1612, 0.8304, 0.6033], ["Si", 0.9935, 0.996, 0.6015], ["Si", 0.1656, 0.3346, 0.603], ["Si", 0.3364, 0.67, 0.6026], ["Si", 0.3297, 0.1664, 0.6022], ["Si", 0.4989, 0.4994, 0.6008], ["Si", 0.6654, 0.8353, 0.6009], ["Si", 0.5045, 0.005, 0.6018], ["Si", 0.6666, 0.3332, 0.5999], ["Si", 0.8323, 0.6652, 0.6004], ["Si", 0.8343, 0.1656, 0.5999], ["C", 0.1668, 0.6667, 0.5894], ["C", 0.3318, 0.9985, 0.5899], ["C", 0.1632, 0.1651, 0.5888], ["C", 0.3327, 0.5015, 0.5884], ["C", 0.5001, 0.8362, 0.5879], ["C", 0.4976, 0.3316, 0.5877], ["C", 0.6659, 0.6678, 0.588], ["C", 0.8312, 0.9982, 0.5867], ["C", 0.6679, 0.1676, 0.5869], ["C", 0.8335, 0.4995, 0.5875], ["C", 0.9995, 0.8331, 0.5877], ["C", 0.9999, 0.3323, 0.5874], ["Si", 0.1668, 0.6667, 0.5473], ["Si", 0.3327, 0.9992, 0.5472], ["Si", 0.1658, 0.1664, 0.547], ["Si", 0.3327, 0.5002, 0.5469], ["Si", 0.4999, 0.8339, 0.5465], ["Si", 0.4991, 0.3328, 0.5464], ["Si", 0.6665, 0.6671, 0.5464], ["Si", 0.833, 0.9995, 0.5459], ["Si", 0.6669, 0.1667, 0.546], ["Si", 0.8336, 0.4997, 0.5463], ["Si", 0.0004, 0.8335, 0.5465], ["Si", 0.0002, 0.3333, 0.5465], ["C", 0.1667, 0.5, 0.5327], ["C", 0.3333, 0.8333, 0.5327], ["C", 0.1667, 1.0, 0.5327], ["C", 0.3333, 0.3333, 0.5327], ["C", 0.5, 0.6667, 0.5327], ["C", 0.5, 0.1667, 0.5327], ["C", 0.6667, 0.5, 0.5327], ["C", 0.8333, 0.8333, 0.5327], ["C", 0.6667, 1.0, 0.5327], ["C", 0.8333, 0.3333, 0.5327], ["C", 0.0, 0.6667, 0.5327], ["C", 0.0, 0.1667, 0.5327], ["Si", 0.1667, 0.5, 0.4911], ["Si", 0.3333, 0.8333, 0.4911], ["Si", 0.1667, 1.0, 0.4911], ["Si", 0.3333, 0.3333, 0.4911], ["Si", 0.5, 0.6667, 0.4911], ["Si", 0.5, 0.1667, 0.4911], ["Si", 0.6667, 0.5, 0.4911], ["Si", 0.8333, 0.8333, 0.4911], ["Si", 0.6667, 1.0, 0.4911], ["Si", 0.8333, 0.3333, 0.4911], ["Si", 0.0, 0.6667, 0.4911], ["Si", 0.0, 0.1667, 0.4911], ["C", 0.1667, 0.6667, 0.4773], ["C", 0.3333, 0.0, 0.4773], ["C", 0.1667, 0.1667, 0.4773], ["C", 0.3333, 0.5, 0.4773], ["C", 0.5, 0.8333, 0.4773], ["C", 0.5, 0.3333, 0.4773], ["C", 0.6667, 0.6667, 0.4773], ["C", 0.8333, 0.0, 0.4773], ["C", 0.6667, 0.1667, 0.4773], ["C", 0.8333, 0.5, 0.4773], ["C", 0.0, 0.8333, 0.4773], ["C", 0.0, 0.3333, 0.4773], ["Si", 0.1667, 0.6667, 0.4358], ["Si", 0.3333, 0.0, 0.4358], ["Si", 0.1667, 0.1667, 0.4358], ["Si", 0.3333, 0.5, 0.4358], ["Si", 0.5, 0.8333, 0.4358], ["Si", 0.5, 0.3333, 0.4358], ["Si", 0.6667, 0.6667, 0.4358], ["Si", 0.8333, 0.0, 0.4358], ["Si", 0.6667, 0.1667, 0.4358], ["Si", 0.8333, 0.5, 0.4358], ["Si", 0.0, 0.8333, 0.4358], ["Si", 0.0, 0.3333, 0.4358], ["C", 1.0, 0.5, 0.4221], ["C", 0.1667, 0.8333, 0.4221], ["C", 0.0, 0.0, 0.4221], ["C", 0.1667, 0.3333, 0.4221], ["C", 0.3333, 0.6667, 0.4221], ["C", 0.3333, 0.1667, 0.4221], ["C", 0.5, 0.5, 0.4221], ["C", 0.6667, 0.8333, 0.4221], ["C", 0.5, 1.0, 0.4221], ["C", 0.6667, 0.3333, 0.4221], ["C", 0.8333, 0.6667, 0.4221], ["C", 0.8333, 0.1667, 0.4221], ["Si", 1.0, 0.5, 0.3806], ["Si", 0.1667, 0.8333, 0.3806], ["Si", 0.0, 0.0, 0.3806], ["Si", 0.1667, 0.3333, 0.3806], ["Si", 0.3333, 0.6667, 0.3806], ["Si", 0.3333, 0.1667, 0.3806], ["Si", 0.5, 0.5, 0.3806], ["Si", 0.6667, 0.8333, 0.3806], ["Si", 0.5, 1.0, 0.3806], ["Si", 0.6667, 0.3333, 0.3806], ["Si", 0.8333, 0.6667, 0.3806], ["Si", 0.8333, 0.1667, 0.3806], ["C", 0.1667, 0.6667, 0.3667], ["C", 0.3333, 0.0, 0.3667], ["C", 0.1667, 0.1667, 0.3667], ["C", 0.3333, 0.5, 0.3667], ["C", 0.5, 0.8333, 0.3667], ["C", 0.5, 0.3333, 0.3667], ["C", 0.6667, 0.6667, 0.3667], ["C", 0.8333, 0.0, 0.3667], ["C", 0.6667, 0.1667, 0.3667], ["C", 0.8333, 0.5, 0.3667], ["C", 0.0, 0.8333, 0.3667], ["C", 0.0, 0.3333, 0.3667], ["H", 0.1667, 0.6667, 0.3432], ["H", 0.3333, 0.0, 0.3432], ["H", 0.1667, 0.1667, 0.3432], ["H", 0.3333, 0.5, 0.3432], ["H", 0.5, 0.8333, 0.3432], ["H", 0.5, 0.3333, 0.3432], ["H", 0.6667, 0.6667, 0.3432], ["H", 0.8333, 0.0, 0.3432], ["H", 0.6667, 0.1667, 0.3432], ["H", 0.8333, 0.5, 0.3432], ["H", 0.0, 0.8333, 0.3432], ["H", 0.0, 0.3333, 0.3432], ["Si", 0.9995, 0.5028, 0.9994], ["Si", 0.1675, 0.8331, 0.0001], ["Si", 0.0018, 0.0002, 0.0024], ["Si", 0.1693, 0.3336, 0.0012], ["Si", 0.3326, 0.6652, 0.9998], ["Si", 0.3302, 0.1649, 0.0014], ["Si", 0.4969, 0.4977, 0.0023], ["Si", 0.6677, 0.8338, 0.0007], ["Si", 0.5024, 0.0019, 0.9956], ["Si", 0.6668, 0.339, 0.999], ["Si", 0.8358, 0.6686, 0.0019], ["Si", 0.8362, 0.1649, 0.9987], ["C", 0.1673, 0.6665, 0.0137], ["C", 0.3363, 0.9994, 0.0122], ["C", 0.1666, 0.1669, 0.0155], ["C", 0.3334, 0.5015, 0.0148], ["C", 0.4999, 0.8352, 0.0121], ["C", 0.4994, 0.3316, 0.0145], ["C", 0.6664, 0.6662, 0.0138], ["C", 0.8334, 0.0002, 0.0149], ["C", 0.6683, 0.1689, 0.0105], ["C", 0.8332, 0.5, 0.0143], ["C", 0.0027, 0.8343, 0.0149], ["C", 0.0002, 0.3347, 0.0122], ["Si", 0.1666, 0.6664, 0.0551], ["Si", 0.3343, 0.9994, 0.0546], ["Si", 0.1666, 0.1667, 0.056], ["Si", 0.3332, 0.5004, 0.0558], ["Si", 0.4997, 0.8343, 0.0545], ["Si", 0.5001, 0.3328, 0.0556], ["Si", 0.6667, 0.6667, 0.0555], ["Si", 0.8332, 0.0003, 0.0557], ["Si", 0.6666, 0.1668, 0.054], ["Si", 0.8332, 0.4995, 0.0554], ["Si", 0.0007, 0.8334, 0.0558], ["Si", 0.9996, 0.3336, 0.0547], ["C", 0.1667, 0.5, 0.069], ["C", 0.3333, 0.8333, 0.069], ["C", 0.1667, 1.0, 0.069], ["C", 0.3333, 0.3333, 0.069], ["C", 0.5, 0.6667, 0.069], ["C", 0.5, 0.1667, 0.069], ["C", 0.6667, 0.5, 0.069], ["C", 0.8333, 0.8333, 0.069], ["C", 0.6667, 1.0, 0.069], ["C", 0.8333, 0.3333, 0.069], ["C", 0.0, 0.6667, 0.069], ["C", 0.0, 0.1667, 0.069], ["Si", 0.1667, 0.5, 0.1106], ["Si", 0.3333, 0.8333, 0.1106], ["Si", 0.1667, 1.0, 0.1106], ["Si", 0.3333, 0.3333, 0.1106], ["Si", 0.5, 0.6667, 0.1106], ["Si", 0.5, 0.1667, 0.1106], ["Si", 0.6667, 0.5, 0.1106], ["Si", 0.8333, 0.8333, 0.1106], ["Si", 0.6667, 1.0, 0.1106], ["Si", 0.8333, 0.3333, 0.1106], ["Si", 0.0, 0.6667, 0.1106], ["Si", 0.0, 0.1667, 0.1106], ["C", 0.1667, 0.6667, 0.1244], ["C", 0.3333, 0.0, 0.1244], ["C", 0.1667, 0.1667, 0.1244], ["C", 0.3333, 0.5, 0.1244], ["C", 0.5, 0.8333, 0.1244], ["C", 0.5, 0.3333, 0.1244], ["C", 0.6667, 0.6667, 0.1244], ["C", 0.8333, 0.0, 0.1244], ["C", 0.6667, 0.1667, 0.1244], ["C", 0.8333, 0.5, 0.1244], ["C", 0.0, 0.8333, 0.1244], ["C", 0.0, 0.3333, 0.1244], ["Si", 0.1667, 0.6667, 0.1659], ["Si", 0.3333, 0.0, 0.1659], ["Si", 0.1667, 0.1667, 0.1659], ["Si", 0.3333, 0.5, 0.1659], ["Si", 0.5, 0.8333, 0.1659], ["Si", 0.5, 0.3333, 0.1659], ["Si", 0.6667, 0.6667, 0.1659], ["Si", 0.8333, 0.0, 0.1659], ["Si", 0.6667, 0.1667, 0.1659], ["Si", 0.8333, 0.5, 0.1659], ["Si", 0.0, 0.8333, 0.1659], ["Si", 0.0, 0.3333, 0.1659], ["C", 1.0, 0.5, 0.1795], ["C", 0.1667, 0.8333, 0.1795], ["C", 0.0, 0.0, 0.1795], ["C", 0.1667, 0.3333, 0.1795], ["C", 0.3333, 0.6667, 0.1795], ["C", 0.3333, 0.1667, 0.1795], ["C", 0.5, 0.5, 0.1795], ["C", 0.6667, 0.8333, 0.1795], ["C", 0.5, 1.0, 0.1795], ["C", 0.6667, 0.3333, 0.1795], ["C", 0.8333, 0.6667, 0.1795], ["C", 0.8333, 0.1667, 0.1795], ["Si", 1.0, 0.5, 0.2211], ["Si", 0.1667, 0.8333, 0.2211], ["Si", 0.0, 0.0, 0.2211], ["Si", 0.1667, 0.3333, 0.2211], ["Si", 0.3333, 0.6667, 0.2211], ["Si", 0.3333, 0.1667, 0.2211], ["Si", 0.5, 0.5, 0.2211], ["Si", 0.6667, 0.8333, 0.2211], ["Si", 0.5, 1.0, 0.2211], ["Si", 0.6667, 0.3333, 0.2211], ["Si", 0.8333, 0.6667, 0.2211], ["Si", 0.8333, 0.1667, 0.2211], ["C", 0.1667, 0.6667, 0.235], ["C", 0.3333, 0.0, 0.235], ["C", 0.1667, 0.1667, 0.235], ["C", 0.3333, 0.5, 0.235], ["C", 0.5, 0.8333, 0.235], ["C", 0.5, 0.3333, 0.235], ["C", 0.6667, 0.6667, 0.235], ["C", 0.8333, 0.0, 0.235], ["C", 0.6667, 0.1667, 0.235], ["C", 0.8333, 0.5, 0.235], ["C", 0.0, 0.8333, 0.235], ["C", 0.0, 0.3333, 0.235], ["H", 0.1667, 0.6667, 0.2585], ["H", 0.3333, 0.0, 0.2585], ["H", 0.1667, 0.1667, 0.2585], ["H", 0.3333, 0.5, 0.2585], ["H", 0.5, 0.8333, 0.2585], ["H", 0.5, 0.3333, 0.2585], ["H", 0.6667, 0.6667, 0.2585], ["H", 0.8333, 0.0, 0.2585], ["H", 0.6667, 0.1667, 0.2585], ["H", 0.8333, 0.5, 0.2585], ["H", 0.0, 0.8333, 0.2585], ["H", 0.0, 0.3333, 0.2585], ["O", 0.8293, 0.1514, 0.6358], ["O", 0.2999, 0.8928, 0.8022], ["O", 0.1867, 0.3386, 0.7417], ["Ge", 0.5095, 0.7909, 0.662], ["O", 0.7594, 0.7241, 0.8722], ["O", 0.4505, 0.8116, 0.9119], ["Ge", 0.979, 0.7369, 0.6604], ["Ge", 0.8037, 0.8438, 0.8429], ["O", 0.1958, 0.0535, 0.6948], ["Ge", 0.3533, 0.798, 0.7197], ["O", 0.9098, 0.7812, 0.6916], ["O", 0.848, 0.6705, 0.9659], ["Ge", 0.0021, 0.6764, 0.9481], ["Ge", 0.0217, 0.4762, 0.7856], ["O", 0.3285, 0.6586, 0.9641], ["O", 0.3708, 0.6693, 0.8179], ["O", 0.1422, 0.4154, 0.8015], ["Ge", 0.8441, 0.9891, 0.9499], ["Ge", 0.8252, 0.1325, 0.8774], ["Ge", 0.7653, 0.4067, 0.8603], ["O", 0.3227, 0.1607, 0.6379], ["O", 0.7522, 0.8794, 0.7611], ["O", 0.9407, 0.4979, 0.8727], ["Be", 0.5156, 0.6558, 0.8117], ["O", 0.2109, 0.4774, 0.8608], ["Ge", 0.1939, 0.3272, 0.8887], ["O", 0.3151, 0.2814, 0.8701], ["O", 0.3365, 0.0693, 0.7525], ["O", 0.6657, 0.8526, 0.6379], ["O", 0.8487, 0.9265, 0.9148], ["O", 0.5744, 0.1113, 0.7947], ["Ge", 0.5161, 0.9973, 0.92], ["O", 0.4333, 0.4855, 0.8242], ["Ge", 0.5221, 0.5099, 0.6734], ["O", 0.4882, 0.2138, 0.8453], ["O", 0.8333, 0.6647, 0.6361], ["O", 0.6579, 0.6077, 0.9224], ["O", 0.7693, 0.2481, 0.6836], ["O", 0.1546, 0.6158, 0.9124], ["O", 0.3091, 0.4781, 0.9146], ["O", 0.5344, 0.5945, 0.7776], ["O", 0.5279, 0.0206, 0.6383], ["O", 0.0825, 0.5314, 0.7506], ["O", 0.6654, 0.3608, 0.9624], ["O", 0.6453, 0.3746, 0.889], ["Ge", 0.1895, 0.9715, 0.7278], ["Ge", 0.7172, 0.3331, 0.7566], ["Ge", 0.8069, 0.5905, 0.7059], ["O", 0.1943, 0.8111, 0.7215], ["O", 0.847, 0.0206, 0.853], ["O", 0.3037, 0.2658, 0.7871], ["Ge", 0.9016, 0.6598, 0.8132], ["O", 0.5033, 0.9424, 0.847], ["Be", 0.1054, 0.3079, 0.6683], ["O", 0.5079, 0.0088, 0.959], ["O", 0.9988, 0.4871, 0.6372], ["O", 0.6901, 0.6298, 0.7276], ["O", 0.4875, 0.1673, 0.6853], ["O", 0.8182, 0.4681, 0.7317], ["O", 0.0082, 0.1601, 0.6815], ["O", 0.5015, 0.4988, 0.6359], ["Ge", 0.9229, 0.022, 0.7526], ["Ge", 0.4202, 0.9933, 0.7729], ["O", 0.4475, 0.8754, 0.6875], ["O", 0.5334, 0.6703, 0.6841], ["Ge", 0.272, 0.2672, 0.944], ["O", 0.1566, 0.8221, 0.9638], ["O", 0.1471, 0.1872, 0.9161], ["O", 0.482, 0.4815, 0.9664], ["O", 0.8398, 0.3439, 0.785], ["Be", 0.9968, 0.4794, 0.6697], ["O", 0.9584, 0.5878, 0.6834], ["Ge", 0.1258, 0.5772, 0.8745], ["O", 0.4307, 0.0769, 0.9006], ["Ge", 0.3416, 0.8071, 0.8299], ["O", 0.5882, 0.3599, 0.7766], ["O", 0.3588, 0.6918, 0.6386], ["O", 0.8362, 0.6617, 0.7787], ["O", 0.6648, 0.3266, 0.6357], ["O", 0.9951, 0.5193, 0.9631], ["O", 0.8954, 0.153, 0.7352], ["Ge", 0.7556, 0.1271, 0.7113], ["O", 0.327, 0.6243, 0.7214], ["O", 0.8432, 0.1453, 0.9625], ["O", 0.9532, 0.8277, 0.8295], ["O", 0.7009, 0.0793, 0.9066], ["O", 0.9621, 0.973, 0.6374], ["Ge", 0.1597, 0.4696, 0.7241], ["O", 0.6836, 0.8445, 0.9647], ["Ge", 0.8694, 0.0414, 0.6592], ["Ge", 0.4754, 0.4143, 0.7923], ["O", 0.0412, 0.6162, 0.8089], ["O", 0.002, 0.1208, 0.7852], ["O", 0.1814, 0.3333, 0.9657], ["O", 0.7458, 0.2235, 0.8514], ["O", 0.9968, 0.998, 0.9665], ["O", 0.4541, 0.8772, 0.752], ["O", 0.2106, 0.745, 0.8574], ["Ge", 0.3407, 0.1874, 0.6754], ["O", 0.3612, 0.355, 0.6864], ["O", 0.998, 0.271, 0.8857], ["O", 0.7554, 0.5036, 0.8306], ["O", 0.3145, 0.1588, 0.9658], ["O", 0.6665, 0.7787, 0.8185], ["Ge", 0.5943, 0.4515, 0.9423], ["O", 0.1407, 0.8244, 0.64], ["O", 0.166, 0.339, 0.6379], ["O", 0.6501, 0.1633, 0.7385], ["O", 0.0889, 0.4269, 0.6887], ["O", 0.7258, 0.9772, 0.6879], ["O", 0.0311, 0.9457, 0.7447], ["Be", 0.2884, 0.5033, 0.8283], ["Ge", 0.1564, 0.2839, 0.7783], ["Ge", 0.8163, 0.7487, 0.9081], ["O", 0.4409, 0.3204, 0.9221], ["Ge", 0.3209, 0.6414, 0.9266], ["O", 0.9642, 0.719, 0.9132], ["Ge", 0.7108, 0.6996, 0.7617], ["Ge", 0.4511, 0.2428, 0.884], ["O", 0.6626, 0.48, 0.6823], ["Ge", 0.5659, 0.1148, 0.8328], ["Ge", 0.6172, 0.1849, 0.6596]]}, "definitions": "The barrier for holes is the channel's valence edge less the insulator's, and that for electrons is the insulator's conduction edge less the channel's. By our own rule, the glass's valence edge passes over one filled level for every 20 anions, which in oxides usually puts it 0.2 to 0.7 eV under the highest, and with nitrogen can put it further. Its conduction edge passes over up to as many empty levels that are spread over fewer than ten atoms.", "run_times": ["r²SCAN and HSE06 on the channel's crystal (8 atoms): 8 s on 16 vCPUs (Intel Xeon).", "melt, quench and vibrations of the glass with PET-MAD, 6 runs (116 atoms): 1,809 to 2,325 s each on 4 vCPUs (AMD EPYC).", "r²SCAN relaxation of the glass in the DFT code, 6 runs (116 atoms): 219 to 314 s each on 16 vCPUs (Intel Xeon).", "levels of the glass in the DFT code, once with HSE06 and twice with dielectric-dependent PBE0, 6 runs (116 atoms): 659 to 885 s each on 16 vCPUs (Intel Xeon).", "melt and quench of the insulator on the channel with PET-MAD, 10 runs (290 atoms): 840 to 2,121 s each on 16 vCPUs (AMD EPYC, Intel Xeon).", "r²SCAN relaxation of the stack in the DFT code, 10 runs (386 atoms): 261 to 732 s each on 16 vCPUs (Intel Xeon)."]}